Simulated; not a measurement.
{"formula": "LaPt2Zn", "space_group": "Pmmn", "property": "optical response and colour of a metal", "method": {"name": "r²SCAN", "program": "dft", "known_error": "In our tests on 21 metals, its reflectance near 633 nm missed the measured one by 4 percentage points in the median, but by 19 to 28 in copper, TiN and AuAl₂, and in an earlier test by 38 in VN."}, "notes": ["The spectrum is that of independent particles, without local fields or spin–orbit coupling. The free electrons' damping isn't calculated, but taken as 0.1 eV. The transitions between bands are smeared by 0.1 eV, and their lifetimes, which would smooth peaks and dips, are left out.", "A reflectance is a flat surface's at normal incidence, and the colour is that of its mirror reflection in daylight. They and ε are means over polarisations. The film is free-standing and has that mean ε, and the sunlight is AM1.5G. The sphere is far smaller than the wavelength, and a value for a range is a mean over photon energy.", "r²SCAN misplaces the f levels of La, so the transitions from or to them are unreliable.", "The lowest plasmon is taken as the first energy at which ε₁ rises through zero with an ε₂ under 2, or under 5 if that zero is sharp. The strongest peak of energy loss can lie far higher. Over 8 eV ε₁ often grazes zero, so the plasmon can be many eV wide, and another zero could have counted. Its energy hasn't been tested against measurement."], "caution": "The crystal's structure or ground state is in some doubt; see the notes after the results.", "structure": {"origin_choice": 2, "cell": {"a": 4.359, "b": 6.813, "c": 5.588}, "sites": [["La", "2a", 0.25, 0.25, 0.152], ["Pt", "4e", 0.25, 0.0448, 0.6556], ["Zn", "2b", 0.25, 0.75, 0.3506]], "relaxed_in": "r²SCAN", "starting_structure": "a calculated one from the Alexandria database"}, "values": {"unscreened_plasma_energy_of_free_electrons_eV": 4.5, "least_unscreened_plasma_energy_over_polarisations_eV": 1.89, "polarisation_of_plasmon_and_onset": "along a", "lowest_plasmon_eV": 11.68, "interband_onset_eV": null, "reflectance_percent": {"450 nm": 48, "550 nm": 57, "633 nm": 58, "650 nm": 59}, "permittivity_at_633_nm": {"ε1": -3.1, "ε2": 21}, "interband_ε2": {"0.5 eV": 27, "0.75 eV": 24, "1 eV": 22, "1.25 eV": 25, "1.5 eV": 30, "2 eV": 20, "3 eV": 13, "5 eV": 6.9}, "plasmonic_quality_−ε1/ε2_at_633_nm": 0.15, "colour_CIELAB": {"L*": 80, "a*": -1, "b*": 7, "C*": 7}, "sunlight_absorbed_by_an_opaque_piece_percent": 42, "daylight_through_a_10_nm_film_percent": 24, "width_of_hyperbolic_range_eV": 0.31, "absorption_of_a_small_sphere_in_water_um2_per_um3": {"400 to 700 nm": 16, "700 to 1350 nm": 4.4}, "mean_interband_ε2_from_800_to_2500_nm": 25}, "ground_state": {"method": "r²SCAN", "program": "dft", "energy_above_hull_meV_per_atom": 50, "magnetic_order": "none"}, "notes_on_the_results": {"notes": ["The free electrons' plasma energy is 4.50 eV (5.5 along a, 5.2 along b and 1.9 along c). The plasmon is given for light polarised along a, where the crystal conducts best. That polarisation's ε₁ first rises through zero at 1.10 eV, but with an ε₂ of 22 that is too damped to count as a plasmon. The lowest zero that is sharp, or has little loss, is the plasmon at 11.68 eV.", "Up to 8 eV, the mean ε₂ of the transitions between bands has a local peak of 30 at 1.5 eV. For light polarised along a, the ε₂ of the transitions between bands is already over 1 at 0.3 eV, the lowest energy that is looked at, so no onset is given. A clear window, in which it stays under 1 just above the plasmon, is looked for only where the plasmon lies under 5 eV.", "At 633 nm, by axis, ε is −3.0 + 20i along a, −10 + 21i along b and 3.8 + 22i along c. Depending on the polarisation, it reflects 57% along a, 65% along b and 53% along c, a contrast of 13 points by the unrounded values.", "The absorption of a small sphere of it in water has no strong, clear peak between 0.5 and 5 eV, but rises to 72 μm² per μm³ by 5 eV. The sphere's plasmon needs ε₁ near −3.5 and a small ε₂.", "From 0.49 eV to 0.80 eV the crystal is hyperbolic: ε₁ is negative for one polarisation and positive for another, and in both larger in size than ε₂. The loss matters least at 0.61 eV, where ε is −54 + 38i along a, −45 + 54i along b and 21 + 15i along c. Its lower end is set by the positive ε₁, and just beyond it ε is 16 + 16i along c. Its upper end is set by the negative ε₁, and just beyond it ε is −24 + 25i along a.", "The remaining notes are on the crystal's structure and ground state.", "Another structure of this formula, one from Alexandria in space group R-3m, lies 26 meV per atom below the crystal."]}, "run_times": {"this_property": ["r²SCAN single point with independent-particle optics (8 atoms, 360 k-points, 180-point k-mesh for the optics, 152 bands, k·p interpolation between the k-points): 97 s on 4 vCPUs (Intel Xeon)."]}}